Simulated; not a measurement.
{"formula": "Cs(NH3)OH", "space_group": "C2/m", "property": "band gap", "method": {"name": "HSE06, without phonons or spin–orbit coupling, but for the values that name the coupling", "program": "dft", "known_error": "In our tests on crystals other than halides to which it gave 4 to 6 eV, HSE06 missed 14 measured band gaps by 0.4 eV on average, nearly always too narrow, and 28 edges of absorption by as much, either way."}, "notes": ["HSE06's band edges were sought on its k-mesh, at points where the ground state's bands lie at or near their edges, and where its own levels pointed to a narrower gap. So a place that symmetry doesn't fix is usually taken from those bands, and is only rough.", "Coordinates of k are in the reciprocal axes of the conventional cell."], "caution": "The crystal's structure or ground state is in some doubt; see the notes after the results.", "structure": {"cell": {"a": 9.539, "b": 5.29, "c": 8.316, "beta": 124.4}, "sites": [["Cs", "4i", 0.0746, 0, 0.3225], ["O", "4i", 0.2718, 0, 0.7579], ["N", "4i", 0.3351, 0, 0.1564], ["H", "4i", 0.3083, 0, 0.0179], ["H", "4i", 0.3921, 0, 0.813], ["H", "8j", 0.2179, 0.3416, 0.8274]], "relaxed_in": "r²SCAN+rVV10", "starting_structure": "a calculated one from the Alexandria database"}, "values": {"band_gap_eV": 5.49, "gap_type": "indirect, but nearly direct", "valence_top_at": "near k = (0, 0, 0.3)", "conduction_bottom_at": "Γ", "least_direct_gap_eV": 5.5, "least_direct_gap_at": "Γ", "band_gap_with_spin_orbit_eV": 5.49}, "ground_state": {"method": "r²SCAN+rVV10", "program": "dft", "energy_above_hull_meV_per_atom": 24, "band_gap_eV": 4.36, "magnetic_order": "none"}, "notes_on_the_results": {"notes": ["At their nearest, the two edges' k-points lie 0.27 Å⁻¹ apart.", "Spin–orbit coupling doesn't change the gap in r²SCAN on this structure, and so is taken not to change HSE06's.", "The remaining notes are on the crystal's structure and ground state.", "The crystal lies 24 meV per atom above another structure of this formula, one from the Materials Project in space group P2_1/c."]}, "run_times": {"this_property": ["HSE06 single point with band energies (14 atoms, 36 k-points, bands at 4 k-points): 11 s on 16 vCPUs (Intel Xeon).", "r²SCAN single point, 2 runs (14 atoms): 10 s (60 k-points) and 23 s (240 k-points) on 4 vCPUs (Intel Xeon).", "r²SCAN single point with band energies (14 atoms, 60 k-points, bands at 113 k-points): 8 s on 16 vCPUs (Intel Xeon).", "r²SCAN single point with band energies (14 atoms, 60 k-points, bands at 16 k-points): 11 s on 4 vCPUs (Intel Xeon).", "r²SCAN+SOC single point with band energies (14 atoms, 60 k-points, with a search for the band edges over many further k-points): 10 s on 16 vCPUs (Intel Xeon).", "Together these used 11 vCPU-minutes.", "Of these, the runs added for a study of the band edges with spin–orbit coupling (methods run: r²SCAN, r²SCAN+SOC) used 7.7 vCPU-minutes.", "A calculation may also rest on runs that weren't added for it."]}}